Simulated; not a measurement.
{"formula": "Ba2Au6GaAl", "space_group": "C2/m", "property": "Mössbauer parameters", "of": {"nucleus": "197Au"}, "method": {"name": "r²SCAN", "program": "dft", "known_error": "Those of linear gold(I) were 11 to 38% too small, and those of square-planar gold(III) up to 1.9 mm/s off, most of all where the measured one is near zero."}, "notes": ["Spin–orbit coupling is left out, which can move the gradients at and beside Au. In our tests it moved some heavy elements' by next to nothing, and Bi's in Bi₂Se₃ by over half.", "The line was fitted to shifts from −1.47 to +2.45 mm/s, so one outside that range may be further off."], "values": {"sites": {"Au1": {"isomer_shift_mm_per_s": null, "quadrupole_splitting_mm_per_s": -2.18, "Vzz_1e21_V_per_m2": -20.3, "asymmetry": 0.3, "Vzz_axis": "at 17° to its shortest bond (to Al)"}, "Au2": {"isomer_shift_mm_per_s": null, "quadrupole_splitting_mm_per_s": -2.54, "Vzz_1e21_V_per_m2": -22.8, "asymmetry": 0.56, "Vzz_axis": "towards a neighbouring Ga"}}}, "structure": {"cell": {"a": 12.336, "b": 6.618, "c": 7.608, "beta": 127.53}, "sites": [["Ba", "4i", 0.253, 0, 0.8249], ["Au", "4i", 0.2511, 0, 0.3374], ["Au", "8j", 0.045, 0.2463, 0.3], ["Ga", "2a", 0, 0, 0], ["Al", "2d", 0, 0.5, 0.5]], "relaxed_in": "r²SCAN", "starting_structure": "a calculated one from the Alexandria database"}, "ground_state": {"method": "r²SCAN", "program": "dft", "energy_above_hull_meV_per_atom": 47, "magnetic_order": "none"}, "notes_on_the_results": {"notes": ["The parameters are for atoms at rest. Velocities are for the γ ray of 77.3 keV. The splitting has the sign of eQVzz, for the ground level's tabulated quadrupole moment Q of +547 mb (Stone, IAEA, INDC(NDS)-0833, 2021). A site's number counts its element's sites in the structure's order.", "At Au1 the isomer shift comes out as +4.42 mm/s.", "At Au2 the isomer shift comes out as +4.92 mm/s.", "By Löwdin's projections in the DFT code, Au1's d orbitals hold 9.69 electrons, and dxy + dx²−y² − (dxz + dyz)/2 − dz² is +0.09, with z along the axis of Vzz; Au2's d orbitals hold 9.71 electrons, and dxy + dx²−y² − (dxz + dyz)/2 − dz² is +0.08, with z along the axis of Vzz. These counts move charge from anions to cations, so they compare only between sites with like neighbours, and to about 0.03 electron. A positive imbalance makes Vzz more positive, but uneven p orbitals, which aren't counted, often outweigh it.", "The isomer shift is against a source in Pt, from the density at the nucleus by a straight line that is fitted to the measured shifts of 12 sites. It misses those by nearly a fifth of their range, so the shift isn't given as a value."]}, "run_times": {"this_property": ["r²SCAN single point with electric field gradients (10 atoms, 1,764 k-points): 1.9 min on 16 vCPUs (Intel Xeon).", "r²SCAN single point with electric field gradients on a coarser k-mesh as a check (10 atoms, 800 k-points): 2.0 min on 4 vCPUs (Intel Xeon).", "r²SCAN single point (10 atoms, 384 k-points): 22 s on 16 vCPUs (AMD EPYC).", "Together these used 44 vCPU-minutes."]}}